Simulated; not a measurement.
{"formula": "AlTa3N4", "space_group": "Pm-3m", "property": "orbital make-up of the electronic states", "method": {"name": "r²SCAN, with Löwdin's projections of the states", "program": "our DFT code", "known_error": "In our tests on 61 crystals, our DFT code and VASP agreed within 0.05 eV on a centre and 1 point on a share nine times in ten, but another choice of orbitals often changes a share by 10 to 60% of itself, and typically moves a centre by 0.1 eV, or by 0.3 for an early metal's d and 0.7 for a metal's p."}, "notes": ["Our DFT code projects the states on free atoms' orbitals, made orthogonal by Löwdin's method, and our own script averages over energy, so counts and shares are approximate.", "A shell's centre is the mean energy of the middle 80% of its filled states, over all its element's atoms, and its marks are the means around their 10% and 90% points. Its count includes its share of the bonds, so a formally empty shell has one too.", "What a shell has below the lowest energy that is counted, as in the 2s bands of N, O and F, is left out, so its count can be short.", "Energies are from the Fermi level, and states are counted down to −12 eV. A shell may have gaps between its marks, so its centre is a mean and needn't be a level. Weight in a distant band can pull a mark far out, and the centre too.", "Densities of states are of both spins, and are converged to about 5%, except beside narrow peaks and in dips. Those at the Fermi level are averaged over about 0.1 eV, so beside a steep edge they take in its tail.", "The rest of the states lies in shells that aren't named, such as most elements' outer s, or in no orbital, as between the atoms. Most metals' empty p shells aren't projected on, so their neighbours' counts and shares take in part of that weight.", "These states are calculated without spin–orbit coupling, which would split Ta 5d."], "values": {"filled_shells": {"Al 3p": {"electrons_per_atom": 0.8, "centre_eV": -8.08, "lower_mark_eV": -9.5, "upper_mark_eV": -5.5}, "Ta 5d": {"electrons_per_atom": 3.4, "centre_eV": -4.84, "lower_mark_eV": -9.0, "upper_mark_eV": -0.4}, "N 2p": {"electrons_per_atom": 4.2, "centre_eV": -6.97, "lower_mark_eV": -9.2, "upper_mark_eV": -4.4}}, "states_at_the_fermi_level_per_eV_per_atom": 0.44, "mean_states_per_eV_per_atom_in_ranges_from_the_fermi_level": {"−1.5 to 0 eV": 0.3, "−0.3 to 0 eV": 0.43, "0 to 0.3 eV": 0.44, "0 to 1.5 eV": 0.48}, "shares_at_the_fermi_level_percent": {"Ta 5d": 72, "N 2p": 15, "Al 3p": 1, "the rest": 12}, "states_at_the_fermi_level_per_eV_per_atom_of_its_element": {"Al 3p": 0.05, "Ta 5d": 0.83, "N 2p": 0.13}}, "structure": {"cell": {"a": 4.356}, "sites": [["Al", "1a", 0, 0, 0], ["Ta", "3c", 0, 0.5, 0.5], ["N", "1b", 0.5, 0.5, 0.5], ["N", "3d", 0.5, 0, 0]], "relaxed_in": "r²SCAN", "starting_structure": "an ordered model of a disordered alloy, made by putting other elements into a structure from the Materials Project or the Crystallography Open Database and relaxing it with the learned potential PET-OMat"}, "ground_state": {"method": "r²SCAN", "program": "our DFT code", "energy_above_hull_meV_per_atom": 570, "magnetic_order": "none"}, "notes_on_the_results": {"notes": ["Within 1.5 eV of the Fermi level the density of states, per eV and atom and averaged over about 0.1 eV, is highest (0.72) at +0.85 eV. Within 1.5 eV of the Fermi level it is lowest (0.19) at the lower end of that range."]}, "run_times": {"this_property": ["Our DFT code, r²SCAN single point with density of states (8 atoms, 8×8×8 k-mesh, 15×15×15 k-mesh for the density of states): 10 s on 4 vCPUs (AMD EPYC)."]}}